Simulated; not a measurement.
{"formula": "Ho3Cu4Ge4", "space_group": "Immm", "property": "relaxed structure and formation energy", "method": {"name": "r²SCAN", "program": "our DFT code", "known_error": "On compounds of trivalent lanthanides with 4f in the core in our tests, it missed measured volumes by 1.5% and five formation enthalpies by 0.1 eV per atom on average. Its competing phases and elements may have used one too. Put on one zero, their energies agreed within 0.13 meV per atom in nine of ten, but about one magnetic run in fifty ended in another state."}, "notes": ["A learned potential took the relaxation's first steps, and DFT finished it. No distortion of lower symmetry was looked for, except any that an order of spins or orbitals brings, so the crystal may be unstable against one.", "The hull is built from a list of measured and predicted phases of these elements, in the same method. Most of those were relaxed by a learned potential and then loosely by DFT, which in a few left the potential's cell as it was.", "The states at the Fermi level are averaged over about 0.1 eV.", "A label such as Ho1 counts that element's sites, in the structure's order.", "The formation energy is relative to hcp Ho (taken without spin, though weak 5d moments would lower it by about 20 meV per atom), fcc Cu and diamond Ge.", "Ho is calculated as trivalent, with its 4f electrons held in the core, so their moment and levels are left out. Its PAW file is pslibrary's, regenerated with an added f projector that was set by agreement with VASP.", "Holding 4f in the core leaves false steps in formation energy from one lanthanide to the next. The energy above the hull mostly cancels these steps. A frozen 4f shell overstates the lanthanides' contraction. In our r²SCAN tests against measured cells, insulators' volumes were typically 2% too large with Pr or Nd and 1 to 2% too small with Dy to Tm, against 0.5% too large with Y, La or Lu."], "values": {"formation_energy_eV_per_atom": -0.699, "energy_above_hull_meV_per_atom": 0, "band_gap_eV": 0.0, "states_at_fermi_level_per_eV_per_atom": 0.19, "unenhanced_sommerfeld_coefficient_mJ_per_K2_per_mol_of_atoms": 0.44, "density_g_per_cm3": 9.14, "volume_Å3_per_atom": 17.18, "magnetic_order_without_4f_moments": "none", "dimensions_of_bonding": 3, "is_polar": false, "nearest_neighbours_Å": {"Cu–Ge": 2.46, "Ho–Ge": 2.91}, "neighbours": {"Ho1": "6 Ge (4 at 2.91 and 2 at 2.99 Å) and 8 Cu at 3.36 Å", "Ho2": "6 Ge (2 at 2.96 and 4 at 3.02 Å), 6 Cu (4 at 2.97 and 2 at 3.03 Å) and 1 Ho at 3.60 Å [2 more Ge at 3.51 Å]", "Cu": "4 Ge (1 at 2.46, 2 at 2.51 and 1 at 2.58 Å), 1 Cu at 2.50 Å and 5 Ho (2 at 2.97, 1 at 3.03 and 2 at 3.36 Å) [2 more Cu at 3.15 Å]", "Ge1": "2 Cu at 2.46 Å, 1 Ge at 2.52 Å and 6 Ho (2 at 2.91 and 4 at 3.02 Å)", "Ge2": "6 Cu (4 at 2.51 and 2 at 2.58 Å) and 3 Ho (2 at 2.96 and 1 at 2.99 Å) [2 more Ho at 3.51 Å]"}, "lowest_mixture_of_other_formulas": [{"formula": "HoCuGe", "space_group": "P6_3mc", "share_of_atoms": 0.545, "formation_energy_eV_per_atom": -0.772, "structure_is_from": "the Materials Project"}, {"formula": "HoCu2Ge2", "space_group": "I4/mmm", "share_of_atoms": 0.455, "formation_energy_eV_per_atom": -0.544, "structure_is_from": "the Materials Project"}], "energy_above_that_mixture_meV_per_atom": -30}, "measured": ["Measured at an unlisted temperature: a = 4.165 Å, b = 6.616 Å and c = 13.835 Å (Wawrzyńska et al., Journal of Magnetism and Magnetic Materials 264, 192, 2003; COD 1532685). The relaxed volume is 0.9% smaller. In the measured cell, the relaxed fractional coordinates put every atom within 0.08 Å of its measured place.", "The measured magnetic order is antiferromagnetic, by neutron diffraction, on a powder (Wawrzyńska and Szytuła, Materials Science-Poland, 2006). The calculation holds the 4f electrons of Ho in the core, and so leaves out their moments.", "A real order can be non-collinear, or repeat over a longer distance than any of the few arrangements that are calculated.", "Measured: volume 17.33 Å³/atom (diffraction)."], "structure": {"cell": {"a": 4.155, "b": 6.595, "c": 13.791}, "sites": [["Ho", "2a", 0, 0, 0], ["Ho", "4j", 0.5, 0, 0.3696], ["Cu", "8l", 0, 0.3107, 0.331], ["Ge", "4h", 0, 0.1914, 0.5], ["Ge", "4i", 0, 0, 0.2168]], "relaxed_in": "r²SCAN", "before_relaxation": {"source": "a measured one from the Crystallography Open Database", "space_group": "Immm", "cell": {"a": 4.165, "b": 6.616, "c": 13.835}, "sites": [["Ho", "2a", 0, 0, 0], ["Ho", "4j", 0.5, 0, 0.3707], ["Cu", "8l", 0, 0.31, 0.3316], ["Ge", "4h", 0, 0.196, 0.5], ["Ge", "4i", 0, 0, 0.211]]}}, "notes_on_the_results": {"notes": ["No other structure of this formula was found to lie lower.", "The relaxed crystal is itself among the listed phases, one from the Materials Project, and the Materials Project or the COD lists a sample in its space group.", "No lower state came from starting with parallel spins."]}, "run_times": {"relaxation_and_ground_state": ["Our DFT code, r²SCAN single point, 5 runs (11 atoms): from 16 s (48 k-points, spin-polarised) to 36 s (480 k-points) on 4 vCPUs (AMD EPYC), summing to 1.9 min.", "Our DFT code, r²SCAN relaxation, 2 runs (11 atoms): 11 s (192 k-points, 5 steps) and 16 s (480 k-points, 3 steps) on 16 vCPUs (AMD EPYC).", "Our DFT code, r²SCAN single point with band energies (11 atoms, 240 k-points, bands at 193 k-points): 15 s on 16 vCPUs (AMD EPYC).", "Together these used 19 vCPU-minutes."]}}